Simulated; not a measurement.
{"formula": "BaPdV2O8", "space_group": "P-3", "property": "orbital make-up of the electronic states", "method": {"name": "r²SCAN, with Löwdin's projections of the states", "program": "our DFT code", "known_error": "In our tests on 61 crystals, our DFT code and VASP agreed within 0.05 eV on a centre and 1 point on a share nine times in ten, but another choice of orbitals often changes a share by 10 to 60% of itself, and typically moves a centre by 0.1 eV, or by 0.3 for an early metal's d and 0.7 for a metal's p."}, "notes": ["Our DFT code projects the states on free atoms' orbitals, made orthogonal by Löwdin's method, and our own script averages over energy, so counts and shares are approximate.", "A shell's centre is the mean energy of the middle 80% of its filled states, over all its element's atoms, and its marks are the means around their 10% and 90% points. Its count includes its share of the bonds, so a formally empty shell has one too.", "What a shell has below the lowest energy that is counted, as in the 2s bands of N, O and F, is left out, so its count can be short.", "Energies are from the valence-band top, and states are counted down to −12 eV, or −17 for Ba 5p. A shell may have gaps between its marks, so its centre is a mean and needn't be a level. Weight in a distant band can pull a mark far out, and the centre too.", "The shares of the highest filled and the lowest empty state are means over any states that are degenerate with them. Those within 0.3 eV can differ, since a flatter band nearby can outweigh that state.", "The rest of the states lies in shells that aren't named, such as most elements' outer s, or in no orbital, as between the atoms. Most metals' empty p shells aren't projected on, so their neighbours' counts and shares take in part of that weight.", "The empty d shell of Ba is projected on for the shares, and not for the counts.", "The d shell of Ba is wide enough to take in part of the neighbours' states, so its weight in the filled states can be too high.", "These states are calculated without spin–orbit coupling, which would split Ba 5p.", "The remaining notes are on the crystal's structure and ground state.", "In our tests on thirteen oxides of pentavalent V, the gap in r²SCAN was from 13% narrower than the measured one to 30% wider, and more often wider."], "structure": {"cell": {"a": 5.148, "c": 7.414}, "sites": [["Ba", "1a", 0, 0, 0], ["Pd", "1b", 0, 0, 0.5], ["V", "2d", "1/3", "2/3", 0.2785], ["O", "2d", "1/3", "2/3", 0.0553], ["O", "6g", 0.0368, 0.3176, 0.3366]], "relaxed_in": "r²SCAN", "starting_structure": "a calculated one from the Alexandria database"}, "values": {"filled_shells": {"Ba 5p": {"electrons_per_atom": 5.9, "centre_eV": -10.31, "lower_mark_eV": -10.4, "upper_mark_eV": -9.8}, "Pd 4d": {"electrons_per_atom": 7.7, "centre_eV": -3.62, "lower_mark_eV": -5.7, "upper_mark_eV": -0.3}, "V 3d": {"electrons_per_atom": 3.0, "centre_eV": -3.02, "lower_mark_eV": -5.0, "upper_mark_eV": -1.5}, "O 2p": {"electrons_per_atom": 4.8, "centre_eV": -2.22, "lower_mark_eV": -4.8, "upper_mark_eV": -0.5}}, "shares_within_0.3_eV_of_the_valence_band_top_percent": {"O 2p": 68, "Pd 4d": 25, "V 3d": 2, "Ba 5d": 1, "the rest": 3}, "shares_within_0.3_eV_of_the_conduction_band_bottom_percent": {"O 2p": 36, "Pd 4d": 34, "V 3d": 21, "the rest": 9}, "shares_of_the_highest_filled_state_percent": {"O 2p": 74, "Pd 4d": 22, "V 3d": 2, "the rest": 2}, "shares_of_the_lowest_empty_state_percent": {"O 2p": 33, "Pd 4d": 32, "V 3d": 26, "Ba 5d": 1, "the rest": 9}}, "ground_state": {"method": "r²SCAN", "program": "our DFT code", "energy_above_hull_meV_per_atom": 23, "magnetic_order": "none"}, "notes_on_the_results": {"notes": ["The highest energy at which Ba 5p holds most of the states is −10.18 eV, and the next band begins 4.30 eV above that."]}, "run_times": {"this_property": ["Our DFT code, r²SCAN single point with density of states, 2 runs (12 atoms, 144 k-points, 1,352-point k-mesh for the density of states): 15 to 17 s each on 16 vCPUs (AMD EPYC).", "Of these, the runs added for the analysis of the shells (methods run: r²SCAN) used 4.5 vCPU-minutes.", "Of these, the runs added for the analysis of the band edges (methods run: r²SCAN) used 4.0 vCPU-minutes.", "A calculation may also rest on runs that weren't added for it."]}}